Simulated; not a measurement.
{"formula": "Sr2BiI", "space_group": "R-3m", "property": "spin–orbit splittings at the band edges", "method": {"name": "r²SCAN with spin–orbit coupling", "program": "dft", "known_error": "In our tests on 11 semiconductors with no atom heavier than tellurium, r²SCAN's split-off energies were typically 5% under the measured ones (in Carrier and Wei, arXiv:cond-mat/0403409), while its gaps are usually too narrow, and its spin splittings have had only one test against measurement (Sakano et al., arXiv:1205.3005)."}, "notes": ["The bands, and so the gap, were made self-consistent with spin–orbit coupling, with no atom moved.", "The crystal has an inversion, which with time reversal keeps every level twofold, so no band's spins are split.", "Coordinates of k are in the reciprocal axes of the conventional cell.", "The remaining notes are on the crystal's structure and ground state.", "Without spin–orbit coupling, the gap in r²SCAN+rVV10 of a compound of Pb, Bi or Po can be far wider than the real one, as it is in PbTe and Bi₂Te₃.", "With spin–orbit coupling a gap in r²SCAN+rVV10 is usually too narrow, so it needn't be nearer the real one than the gap without."], "values": {"r²SCAN_gap_without_the_coupling_eV": 1.31, "r²SCAN_gap_with_the_coupling_eV": 0.83, "valence_top_at": "Γ", "conduction_bottom_at": "zone-boundary point k = (0, 0.5, 1)", "valence_spin_splitting_meV": 0, "valence_spin_splitting_coefficient_α_eV_Å": 0, "conduction_spin_splitting_meV": 0, "conduction_spin_splitting_coefficient_α_eV_Å": 0}, "structure": {"cell": {"a": 4.887, "c": 23.36}, "sites": [["Sr", "6c", 0, 0, 0.2613], ["Bi", "3a", 0, 0, 0], ["I", "3b", 0, 0, 0.5]], "relaxed_in": "r²SCAN+rVV10", "starting_structure": "a calculated one, made by putting other elements into a structure from the Materials Project or the Crystallography Open Database and relaxing it with the learned potential PET-OMat"}, "ground_state": {"method": "r²SCAN+rVV10", "program": "dft", "energy_above_hull_meV_per_atom": 14, "magnetic_order": "none"}, "notes_on_the_results": {"notes": ["Without the coupling, the valence edge at Γ has three levels within 740 meV. With it, the second pair of levels there lies 503 meV lower than the first, and the third 1.90 eV lower. The closest fit to one threefold level has a split-off energy of 1.51 eV. That doesn't count as a value, since levels so far apart may be unrelated, and fit by chance.", "Without the coupling, the conduction edge isn't a threefold level that lies clear of the other bands, so it gets no split-off energy.", "The remaining notes are on the crystal's structure and ground state.", "The crystal lies 14 meV per atom above another structure of this formula, one from Alexandria in space group C2/c."]}, "run_times": {"this_property": ["r²SCAN single point, 2 runs (4 atoms): 7 s (64 k-points) and 11 s (256 k-points) on 4 vCPUs (Intel Xeon).", "r²SCAN single point with band energies, 2 runs (4 atoms, 64 k-points): 8 s (bands at 13 k-points) and 11 s (bands at 48 k-points) on 4 vCPUs (Intel Xeon).", "r²SCAN+SOC single point with band energies (4 atoms, 64 k-points, with a search for the band edges over many further k-points): 8 s on 16 vCPUs (Intel Xeon).", "Together these used 4.6 vCPU-minutes."]}}